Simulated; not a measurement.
{"formula": "TiTaGeC", "space_group": "P-6m2", "property": "relaxed structure and formation energy", "method": {"name": "r²SCAN", "program": "dft", "known_error": "On alloys and other crystals with few anions or none in our tests, it missed measured formation enthalpies by 0.05 eV per atom and volumes by 1.5% on average. Its competing phases and elements may have used any of our builds. Put on one zero, their energies agreed within 0.13 meV per atom in nine of ten, but about one magnetic run in fifty ended in another state."}, "notes": ["A learned potential took the relaxation's first steps, and DFT finished it. No distortion of lower symmetry was looked for, except any that an order of spins or orbitals brings, so the crystal may be unstable against one.", "The values with spin–orbit coupling rest on a further run, with no atom moved. All the others leave it out.", "The hull is built from a list of measured and predicted phases of these elements, in the same method. Most of those were relaxed by a learned potential and then loosely by DFT, which in a few left the potential's cell as it was.", "In our tests the cohesive energies of 22 transition metals missed by 0.4 eV per atom on average, and a compound carries its elements' errors in proportion.", "The states at the Fermi level are averaged over about 0.1 eV.", "A label such as Ge1 counts that element's sites, in the structure's order.", "The formation energy is relative to ω-Ti (lower in r²SCAN than its usual form), bcc Ta, diamond Ge and graphite.", "Our list of phases has no other structure of this formula, so none was compared."], "values": {"formation_energy_eV_per_atom": -0.719, "energy_above_hull_meV_per_atom": 10, "cohesive_energy_eV_per_atom": 6.75, "band_gap_eV": 0.0, "states_at_fermi_level_per_eV_per_atom": 0.54, "unenhanced_sommerfeld_coefficient_mJ_per_K2_per_mol_of_atoms": 1.27, "density_g_per_cm3": 9.52, "volume_Å3_per_atom": 13.67, "magnetic_order": "none", "formation_energy_with_spin_orbit_eV_per_atom": -0.719, "band_gap_with_spin_orbit_eV": 0.0, "states_at_fermi_level_with_spin_orbit_per_eV_per_atom": 0.49, "dimensions_of_bonding": 3, "is_polar": false, "nearest_neighbours_Å": {"Ti–C": 2.13, "Ta–C": 2.19, "Ti–Ge": 2.72, "Ta–Ge": 2.74}, "neighbours": {"Ti": "3 C at 2.13 Å, 3 Ge at 2.72 Å, 3 Ta at 2.98 Å and 6 Ti at 3.12 Å", "Ta": "3 C at 2.19 Å, 3 Ge at 2.74 Å, 3 Ti at 2.98 Å and 6 Ta at 3.12 Å", "Ge1": "6 Ta at 2.74 Å and 6 Ge at 3.12 Å [anticuboctahedron]", "Ge2": "6 Ti at 2.72 Å and 6 Ge at 3.12 Å [distorted anticuboctahedron]", "C": "3 Ti at 2.13 Å and 3 Ta at 2.19 Å [CTi₃Ta₃ octahedron, angles 87 to 94°]"}, "lowest_mixture_of_other_formulas": [{"formula": "Ti4Ta2Ge3C3", "space_group": "C2/c", "share_of_atoms": 0.5, "formation_energy_eV_per_atom": -0.792, "structure_is_from": "OQMD"}, {"formula": "Ti2Ta4Ge3C3", "space_group": "C2/c", "share_of_atoms": 0.5, "formation_energy_eV_per_atom": -0.665, "structure_is_from": "OQMD"}], "energy_above_that_mixture_meV_per_atom": 10}, "structure": {"cell": {"a": 3.125, "c": 12.935}, "sites": [["Ti", "2g", 0, 0, 0.3423], ["Ta", "2h", "1/3", "2/3", 0.159], ["Ge", "1a", 0, 0, 0], ["Ge", "1d", "1/3", "2/3", 0.5], ["C", "2i", "2/3", "1/3", 0.2547]], "relaxed_in": "r²SCAN", "before_relaxation": {"source": "a calculated one from the Open Quantum Materials Database", "space_group": "P-6m2", "cell": {"a": 3.131, "c": 13.037}, "sites": [["Ti", "2g", 0, 0, 0.3411], ["Ta", "2h", "1/3", "2/3", 0.1589], ["Ge", "1a", 0, 0, 0], ["Ge", "1d", "1/3", "2/3", 0.5], ["C", "2i", "2/3", "1/3", 0.2532]]}}, "notes_on_the_results": {"notes": ["Through its 3 C, Ti shares edges with 3 Ta, and corners with 6 Ti (Ti–C–Ti 94°) and 3 Ta. Through its 3 C, Ta shares edges with 3 Ti, and corners with 3 Ti and 6 Ta (Ta–C–Ta 91°). That count leaves out Ge.", "The relaxed crystal is itself among the listed phases, one from OQMD.", "No lower state came from starting with parallel or opposed spins."]}, "run_times": {"relaxation_and_ground_state": ["The learned potential PET-MAD, first guess at the structure, which DFT may not use (8 atoms): 12 s on 4 vCPUs (AMD EPYC).", "r²SCAN single point, 10 runs: from 7 s (8 atoms, 363 k-points, light settings) to 24 s (16 atoms, 242 k-points, spin-polarised, light settings) on 4 vCPUs (AMD EPYC), summing to 2.0 min.", "r²SCAN single point, 2 runs (16 atoms, 288 k-points, spin-polarised, light settings): 18 to 27 s each on 16 vCPUs.", "r²SCAN relaxation (8 atoms, 432 k-points, 5 steps): 16 s on 4 vCPUs (AMD EPYC).", "r²SCAN relaxation (8 atoms, 1,024 k-points, 5 steps): 13 s on 16 vCPUs (AMD EPYC).", "r²SCAN single point with band energies (8 atoms, 507 k-points, bands at 164 k-points): 20 s on 4 vCPUs (AMD EPYC).", "r²SCAN single point with density of states (8 atoms, 243 k-points, 1,944-point k-mesh for the density of states): 15 s on 4 vCPUs (AMD EPYC).", "r²SCAN+SOC single point with density of states (8 atoms, 243 k-points, 1,944-point k-mesh for the density of states): 15 s on 16 vCPUs (AMD EPYC).", "Together these used 32 vCPU-minutes."]}}